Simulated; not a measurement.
{"formula": "Ni4AuAl5", "space_group": "P4/mmm", "property": "relaxed structure and formation energy", "method": {"name": "r²SCAN", "program": "dft", "known_error": "On alloys and other crystals with few anions or none in our tests, it missed measured formation enthalpies by 0.05 eV per atom and volumes by 1.5% on average. Its competing phases and elements may have used any of our builds. Put on one zero, their energies agreed within 0.13 meV per atom in nine of ten, but about one magnetic run in fifty ended in another state."}, "notes": ["A learned potential took the relaxation's first steps, and DFT finished it. No distortion of lower symmetry was looked for, except any that an order of spins or orbitals brings, so the crystal may be unstable against one.", "The values with spin–orbit coupling rest on a further run, with no atom moved. All the others leave it out.", "The hull is built from a list of measured and predicted phases of these elements, in the same method. Most of those were relaxed by a learned potential and then loosely by DFT, which in a few left the potential's cell as it was.", "In our tests the cohesive energies of 22 transition metals missed by 0.4 eV per atom on average, and a compound carries its elements' errors in proportion.", "The states at the Fermi level are averaged over about 0.1 eV.", "A label such as Ni1 counts that element's sites, in the structure's order.", "The formation energy is relative to ferromagnetic fcc Ni, fcc Au and fcc Al.", "Our list of phases has no other structure of this formula, so none was compared."], "values": {"formation_energy_eV_per_atom": -0.592, "energy_above_hull_meV_per_atom": 30, "cohesive_energy_eV_per_atom": 4.59, "band_gap_eV": 0.0, "states_at_fermi_level_per_eV_per_atom": 0.34, "unenhanced_sommerfeld_coefficient_mJ_per_K2_per_mol_of_atoms": 0.79, "density_g_per_cm3": 7.47, "volume_Å3_per_atom": 12.59, "magnetic_order": "none", "formation_energy_with_spin_orbit_eV_per_atom": -0.597, "band_gap_with_spin_orbit_eV": 0.0, "states_at_fermi_level_with_spin_orbit_per_eV_per_atom": 0.34, "dimensions_of_bonding": 3, "is_polar": false, "nearest_neighbours_Å": {"Ni–Al": 2.47, "Au–Al": 2.78}, "neighbours": {"Ni1": "8 Al (4 at 2.47 and 4 at 2.50 Å) and 5 Ni (1 at 2.85 and 4 at 2.89 Å)", "Ni2": "8 Al (4 at 2.48 and 4 at 2.49 Å) and 6 Ni (1 at 2.82, 1 at 2.85 and 4 at 2.89 Å)", "Au": "8 Al at 2.78 Å and 4 Au at 2.89 Å", "Al1": "8 Ni at 2.48 Å and 6 Al (2 at 2.83 and 4 at 2.89 Å)", "Al2": "4 Ni at 2.47 Å, 4 Au at 2.78 Å and 5 Al (1 at 2.83 and 4 at 2.89 Å)", "Al3": "8 Ni (4 at 2.49 and 4 at 2.50 Å) and 6 Al (2 at 2.83 and 4 at 2.89 Å)"}, "shortest_distances_of_other_pairs_Å": {"Ni–Au": 3.29}, "lowest_mixture_of_other_formulas": [{"formula": "NiAl", "space_group": "Pm-3m", "share_of_atoms": 0.8, "formation_energy_eV_per_atom": -0.676, "structure_is_from": "the Materials Project"}, {"formula": "Au7Al4", "space_group": "P2_1/m", "share_of_atoms": 0.11, "formation_energy_eV_per_atom": -0.349, "structure_is_from": "our own calculations"}, {"formula": "AuAl2", "space_group": "Fm-3m", "share_of_atoms": 0.09, "formation_energy_eV_per_atom": -0.483, "structure_is_from": "the Materials Project"}], "energy_above_that_mixture_meV_per_atom": 30}, "structure": {"cell": {"a": 2.888, "c": 15.096}, "sites": [["Ni", "2g", 0, 0, 0.2177], ["Ni", "2g", 0, 0, 0.4067], ["Au", "1a", 0, 0, 0], ["Al", "1d", 0.5, 0.5, 0.5], ["Al", "2h", 0.5, 0.5, 0.1254], ["Al", "2h", 0.5, 0.5, 0.3127]], "relaxed_in": "r²SCAN", "before_relaxation": {"source": "a calculated one from the Alexandria database", "space_group": "P4/mmm", "cell": {"a": 2.933, "c": 15.075}, "sites": [["Ni", "2g", 0, 0, 0.2171], ["Ni", "2g", 0, 0, 0.4065], ["Au", "1a", 0, 0, 0], ["Al", "1d", 0.5, 0.5, 0.5], ["Al", "2h", 0.5, 0.5, 0.1251], ["Al", "2h", 0.5, 0.5, 0.3123]]}}, "notes_on_the_results": {"notes": ["No lower state came from starting with parallel or opposed spins."]}, "run_times": {"relaxation_and_ground_state": ["The learned potential PET-OMat, first guess at the structure, which DFT may not use (10 atoms): 11 s on 4 vCPUs (AMD EPYC).", "r²SCAN single point, 11 runs: from 8 s (10 atoms, 288 k-points, light settings) to 35 s (20 atoms, 144 k-points, spin-polarised, light settings) on 4 vCPUs (AMD EPYC), summing to 3.3 min.", "r²SCAN relaxation (10 atoms, 324 k-points, 5 steps): 17 s on 4 vCPUs (AMD EPYC).", "r²SCAN single point with band energies (10 atoms, 392 k-points, bands at 175 k-points): 11 s on 16 vCPUs (AMD EPYC).", "r²SCAN single point with density of states (10 atoms, 162 k-points, 1,296-point k-mesh for the density of states): 18 s on 4 vCPUs (AMD EPYC).", "r²SCAN+SOC single point with density of states (10 atoms, 162 k-points, 1,296-point k-mesh for the density of states): 22 s on 16 vCPUs (AMD EPYC).", "Together these used 25 vCPU-minutes."]}}